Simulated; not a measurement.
{"material": "amorphous B₀.₈Mg₀.₂O₁.₄ on GaN", "family": "amorphous insulators on GaN and silicon carbide", "design": {"channel": "GaN", "host": "B", "guest": "Mg", "share": 0.2, "nitrogen": 0}, "what": "one periodic stack of amorphous B₀.₈Mg₀.₂O₁.₄ and GaN(0001), with two interfaces", "formula": "Ga120Mg12B48H18N120O93", "method": "Quenched from the melt with the learned potential PET-MAD, and partly relaxed in r²SCAN with the channel's inner planes held. The barriers use this stack's line-up, HSE06 edges for the channel, and dielectric-dependent PBE0 edges for the vibrating glass. The channel is two mirrored halves, whose backs are capped with hydrogen and face each other across a gap.", "check_against_measurements": {"summary": "Barriers for holes were compared with 18 photoemission values from three groups, mostly of simple oxides on GaN. A change of insulator within one group's values was 0.63 eV off, against 1.03 eV for predicting no change, but among the metal oxides alone it was hardly better than predicting no change. Barriers for electrons failed the same check (1.6 eV off, no better than no change), and oxynitrides, the interface's own dipole and the other properties are unchecked.", "properties": {"barrier for holes": {"bar": "missed, with an error in a change of 0.63 eV, where 0.5 was allowed and predicting no change gives 1.03", "least_change_taken_as_resolved": "0.65 eV"}}, "failed": {"barrier for electrons": "an error in a change of 1.63 eV, against a bar of 0.50 and 1.60 for predicting no change"}}, "known_limit": "Against 12 measured cases on GaN and SiC, ten of this method's conduction edges were within about 0.8 eV, as often high as low. MgO's was about 3 eV too low, and that of an oxide of Al and Ti 1.5 eV too high. So a change in the barrier for electrons between insulators was no better than predicting none.", "caveats": ["By our own rule, a cell is partly crystallised if its cations' strongest Bragg peak is over half a perfect crystal's. Glassy ones have 0.15 to 0.4 of it, and some lie between.", "The hybrid's gaps of these glasses can miss those of real films by about 2 eV either way. Silica's is 9.9 eV against a measured 8.9 (Afanas'ev and Stesmans, 2000), and MgO's barriers on GaN are 2.3 eV for holes and 0.1 for electrons, against a measured 1.2 and 2.8 (Supardan and colleagues, 2019)."], "quench_ps": 13.8, "partly_crystallised": false, "strongest_bragg_peak_of_the_cations": 0.2, "barriers_ev": {"electrons": 5.757, "holes": 0.034}, "r2scan_gap_at_one_k_point_ev": 0.085, "largest_force_left_ev_angstrom": 0.175, "structure_from_learned_potential": {"lattice_angstrom": [[9.567, 5.524, 0.0], [-9.567, 5.524, 0.0], [0.0, 0.0, 51.965]], "sites_fractional": [["Ga", 0.9961, 0.5025, 0.5392], ["Ga", 0.1711, 0.8285, 0.5409], ["Ga", 0.0026, 0.9976, 0.5375], ["Ga", 0.1587, 0.3267, 0.5388], ["Ga", 0.3324, 0.6641, 0.5367], ["Ga", 0.3315, 0.1682, 0.5398], ["Ga", 0.4933, 0.5009, 0.5401], ["Ga", 0.6774, 0.8324, 0.5405], ["Ga", 0.5015, 0.9939, 0.5411], ["Ga", 0.6673, 0.3299, 0.5381], ["Ga", 0.8259, 0.6627, 0.5391], ["Ga", 0.8359, 0.1608, 0.5401], ["N", 0.1651, 0.6625, 0.5265], ["N", 0.3361, 0.0009, 0.5293], ["N", 0.1665, 0.1668, 0.5254], ["N", 0.3256, 0.4926, 0.5274], ["N", 0.5049, 0.83, 0.5284], ["N", 0.5007, 0.3352, 0.529], ["N", 0.6605, 0.6602, 0.5267], ["N", 0.8367, 0.9993, 0.5263], ["N", 0.6668, 0.161, 0.5283], ["N", 0.8304, 0.4984, 0.5258], ["N", 0.0008, 0.8264, 0.529], ["N", 0.9963, 0.3344, 0.5284], ["Ga", 0.1656, 0.666, 0.4893], ["Ga", 0.3339, 0.0003, 0.4906], ["Ga", 0.1668, 0.167, 0.4889], ["Ga", 0.3324, 0.4983, 0.4895], ["Ga", 0.5019, 0.8338, 0.4901], ["Ga", 0.5001, 0.334, 0.4903], ["Ga", 0.6659, 0.6659, 0.4896], ["Ga", 0.8335, 0.9999, 0.4894], ["Ga", 0.6669, 0.1656, 0.4902], ["Ga", 0.8332, 0.5001, 0.4891], ["Ga", 0.0002, 0.8318, 0.4902], ["Ga", 0.9994, 0.3336, 0.49], ["N", 0.0, 0.5, 0.4776], ["N", 0.1667, 0.8333, 0.4776], ["N", 0.0, 0.0, 0.4776], ["N", 0.1667, 0.3333, 0.4776], ["N", 0.3333, 0.6667, 0.4776], ["N", 0.3333, 0.1667, 0.4776], ["N", 0.5, 0.5, 0.4776], ["N", 0.6667, 0.8333, 0.4776], ["N", 0.5, 0.0, 0.4776], ["N", 0.6667, 0.3333, 0.4776], ["N", 0.8333, 0.6667, 0.4776], ["N", 0.8333, 0.1667, 0.4776], ["Ga", 0.0, 0.5, 0.44], ["Ga", 0.1667, 0.8333, 0.44], ["Ga", 0.0, 0.0, 0.44], ["Ga", 0.1667, 0.3333, 0.44], ["Ga", 0.3333, 0.6667, 0.44], ["Ga", 0.3333, 0.1667, 0.44], ["Ga", 0.5, 0.5, 0.44], ["Ga", 0.6667, 0.8333, 0.44], ["Ga", 0.5, 0.0, 0.44], ["Ga", 0.6667, 0.3333, 0.44], ["Ga", 0.8333, 0.6667, 0.44], ["Ga", 0.8333, 0.1667, 0.44], ["N", 0.1667, 0.6667, 0.4277], ["N", 0.3333, 1.0, 0.4277], ["N", 0.1667, 0.1667, 0.4277], ["N", 0.3333, 0.5, 0.4277], ["N", 0.5, 0.8333, 0.4277], ["N", 0.5, 0.3333, 0.4277], ["N", 0.6667, 0.6667, 0.4277], ["N", 0.8333, 1.0, 0.4277], ["N", 0.6667, 0.1667, 0.4277], ["N", 0.8333, 0.5, 0.4277], ["N", 0.0, 0.8333, 0.4277], ["N", 1.0, 0.3333, 0.4277], ["Ga", 0.1667, 0.6667, 0.39], ["Ga", 0.3333, 1.0, 0.39], ["Ga", 0.1667, 0.1667, 0.39], ["Ga", 0.3333, 0.5, 0.39], ["Ga", 0.5, 0.8333, 0.39], ["Ga", 0.5, 0.3333, 0.39], ["Ga", 0.6667, 0.6667, 0.39], ["Ga", 0.8333, 1.0, 0.39], ["Ga", 0.6667, 0.1667, 0.39], ["Ga", 0.8333, 0.5, 0.39], ["Ga", 0.0, 0.8333, 0.39], ["Ga", 1.0, 0.3333, 0.39], ["N", 0.0, 0.5, 0.3777], ["N", 0.1667, 0.8333, 0.3777], ["N", 0.0, 0.0, 0.3777], ["N", 0.1667, 0.3333, 0.3777], ["N", 0.3333, 0.6667, 0.3777], ["N", 0.3333, 0.1667, 0.3777], ["N", 0.5, 0.5, 0.3777], ["N", 0.6667, 0.8333, 0.3777], ["N", 0.5, 0.0, 0.3777], ["N", 0.6667, 0.3333, 0.3777], ["N", 0.8333, 0.6667, 0.3777], ["N", 0.8333, 0.1667, 0.3777], ["Ga", 0.0, 0.5, 0.34], ["Ga", 0.1667, 0.8333, 0.34], ["Ga", 0.0, 0.0, 0.34], ["Ga", 0.1667, 0.3333, 0.34], ["Ga", 0.3333, 0.6667, 0.34], ["Ga", 0.3333, 0.1667, 0.34], ["Ga", 0.5, 0.5, 0.34], ["Ga", 0.6667, 0.8333, 0.34], ["Ga", 0.5, 0.0, 0.34], ["Ga", 0.6667, 0.3333, 0.34], ["Ga", 0.8333, 0.6667, 0.34], ["Ga", 0.8333, 0.1667, 0.34], ["N", 0.1667, 0.6667, 0.3277], ["N", 0.3333, 1.0, 0.3277], ["N", 0.1667, 0.1667, 0.3277], ["N", 0.3333, 0.5, 0.3277], ["N", 0.5, 0.8333, 0.3277], ["N", 0.5, 0.3333, 0.3277], ["N", 0.6667, 0.6667, 0.3277], ["N", 0.8333, 1.0, 0.3277], ["N", 0.6667, 0.1667, 0.3277], ["N", 0.8333, 0.5, 0.3277], ["N", 0.0, 0.8333, 0.3277], ["N", 1.0, 0.3333, 0.3277], ["H", 0.3333, 1.0, 0.3081], ["H", 0.1667, 0.1667, 0.3081], ["H", 0.3333, 0.5, 0.3081], ["H", 0.5, 0.8333, 0.3081], ["H", 0.6667, 0.6667, 0.3081], ["H", 0.6667, 0.1667, 0.3081], ["H", 0.8333, 0.5, 0.3081], ["H", 0.0, 0.8333, 0.3081], ["H", 1.0, 0.3333, 0.3081], ["Ga", 0.9967, 0.4909, 0.9985], ["Ga", 0.1673, 0.8307, 0.0003], ["Ga", 0.0067, 0.0011, 0.9991], ["Ga", 0.1582, 0.3338, 0.9994], ["Ga", 0.3315, 0.665, 0.0014], ["Ga", 0.3314, 0.1695, 0.0023], ["Ga", 0.4925, 0.5062, 0.9988], ["Ga", 0.6715, 0.8372, 0.0019], ["Ga", 0.4989, 0.9981, 0.0016], ["Ga", 0.6557, 0.3243, 0.9987], ["Ga", 0.8302, 0.6637, 0.0061], ["Ga", 0.8287, 0.1582, 0.9988], ["N", 0.1613, 0.6624, 0.0114], ["N", 0.3308, 0.9997, 0.0134], ["N", 0.1663, 0.1711, 0.0122], ["N", 0.3257, 0.4971, 0.0128], ["N", 0.5, 0.833, 0.013], ["N", 0.4974, 0.3402, 0.0116], ["N", 0.6643, 0.6653, 0.0126], ["N", 0.8421, 0.0006, 0.0129], ["N", 0.6654, 0.1652, 0.0124], ["N", 0.8277, 0.4933, 0.01], ["N", 0.9996, 0.8299, 0.0123], ["N", 0.9901, 0.3261, 0.0127], ["Ga", 0.1658, 0.6658, 0.0497], ["Ga", 0.3334, 1.0, 0.0506], ["Ga", 0.1664, 0.168, 0.05], ["Ga", 0.3319, 0.4988, 0.0501], ["Ga", 0.4999, 0.8336, 0.0505], ["Ga", 0.5001, 0.335, 0.0497], ["Ga", 0.6646, 0.6662, 0.0508], ["Ga", 0.8356, 0.0015, 0.0501], ["Ga", 0.6675, 0.1666, 0.0499], ["Ga", 0.8329, 0.4969, 0.0499], ["Ga", 0.0016, 0.835, 0.0506], ["Ga", 0.9986, 0.3316, 0.0498], ["N", 0.0, 0.5, 0.0623], ["N", 0.1667, 0.8333, 0.0623], ["N", 0.0, 0.0, 0.0623], ["N", 0.1667, 0.3333, 0.0623], ["N", 0.3333, 0.6667, 0.0623], ["N", 0.3333, 0.1667, 0.0623], ["N", 0.5, 0.5, 0.0623], ["N", 0.6667, 0.8333, 0.0623], ["N", 0.5, 0.0, 0.0623], ["N", 0.6667, 0.3333, 0.0623], ["N", 0.8333, 0.6667, 0.0623], ["N", 0.8333, 0.1667, 0.0623], ["Ga", 0.0, 0.5, 0.1], ["Ga", 0.1667, 0.8333, 0.1], ["Ga", 0.0, 0.0, 0.1], ["Ga", 0.1667, 0.3333, 0.1], ["Ga", 0.3333, 0.6667, 0.1], ["Ga", 0.3333, 0.1667, 0.1], ["Ga", 0.5, 0.5, 0.1], ["Ga", 0.6667, 0.8333, 0.1], ["Ga", 0.5, 0.0, 0.1], ["Ga", 0.6667, 0.3333, 0.1], ["Ga", 0.8333, 0.6667, 0.1], ["Ga", 0.8333, 0.1667, 0.1], ["N", 0.1667, 0.6667, 0.1123], ["N", 0.3333, 1.0, 0.1123], ["N", 0.1667, 0.1667, 0.1123], ["N", 0.3333, 0.5, 0.1123], ["N", 0.5, 0.8333, 0.1123], ["N", 0.5, 0.3333, 0.1123], ["N", 0.6667, 0.6667, 0.1123], ["N", 0.8333, 1.0, 0.1123], ["N", 0.6667, 0.1667, 0.1123], ["N", 0.8333, 0.5, 0.1123], ["N", 0.0, 0.8333, 0.1123], ["N", 1.0, 0.3333, 0.1123], ["Ga", 0.1667, 0.6667, 0.1499], ["Ga", 0.3333, 1.0, 0.1499], ["Ga", 0.1667, 0.1667, 0.1499], ["Ga", 0.3333, 0.5, 0.1499], ["Ga", 0.5, 0.8333, 0.1499], ["Ga", 0.5, 0.3333, 0.1499], ["Ga", 0.6667, 0.6667, 0.1499], ["Ga", 0.8333, 1.0, 0.1499], ["Ga", 0.6667, 0.1667, 0.1499], ["Ga", 0.8333, 0.5, 0.1499], ["Ga", 0.0, 0.8333, 0.1499], ["Ga", 1.0, 0.3333, 0.1499], ["N", 0.0, 0.5, 0.1623], ["N", 0.1667, 0.8333, 0.1623], ["N", 0.0, 0.0, 0.1623], ["N", 0.1667, 0.3333, 0.1623], ["N", 0.3333, 0.6667, 0.1623], ["N", 0.3333, 0.1667, 0.1623], ["N", 0.5, 0.5, 0.1623], ["N", 0.6667, 0.8333, 0.1623], ["N", 0.5, 0.0, 0.1623], ["N", 0.6667, 0.3333, 0.1623], ["N", 0.8333, 0.6667, 0.1623], ["N", 0.8333, 0.1667, 0.1623], ["Ga", 0.0, 0.5, 0.1999], ["Ga", 0.1667, 0.8333, 0.1999], ["Ga", 0.0, 0.0, 0.1999], ["Ga", 0.1667, 0.3333, 0.1999], ["Ga", 0.3333, 0.6667, 0.1999], ["Ga", 0.3333, 0.1667, 0.1999], ["Ga", 0.5, 0.5, 0.1999], ["Ga", 0.6667, 0.8333, 0.1999], ["Ga", 0.5, 0.0, 0.1999], ["Ga", 0.6667, 0.3333, 0.1999], ["Ga", 0.8333, 0.6667, 0.1999], ["Ga", 0.8333, 0.1667, 0.1999], ["N", 0.1667, 0.6667, 0.2122], ["N", 0.3333, 1.0, 0.2122], ["N", 0.1667, 0.1667, 0.2122], ["N", 0.3333, 0.5, 0.2122], ["N", 0.5, 0.8333, 0.2122], ["N", 0.5, 0.3333, 0.2122], ["N", 0.6667, 0.6667, 0.2122], ["N", 0.8333, 1.0, 0.2122], ["N", 0.6667, 0.1667, 0.2122], ["N", 0.8333, 0.5, 0.2122], ["N", 0.0, 0.8333, 0.2122], ["N", 1.0, 0.3333, 0.2122], ["H", 0.3333, 1.0, 0.2319], ["H", 0.1667, 0.1667, 0.2319], ["H", 0.3333, 0.5, 0.2319], ["H", 0.5, 0.8333, 0.2319], ["H", 0.6667, 0.6667, 0.2319], ["H", 0.6667, 0.1667, 0.2319], ["H", 0.8333, 0.5, 0.2319], ["H", 0.0, 0.8333, 0.2319], ["H", 1.0, 0.3333, 0.2319], ["B", 0.0429, 0.3791, 0.9535], ["B", 0.5765, 0.4243, 0.7714], ["O", 0.6974, 0.2934, 0.629], ["O", 0.8329, 0.6493, 0.7965], ["O", 0.4883, 0.565, 0.9658], ["O", 0.5294, 0.5438, 0.8861], ["O", 0.0851, 0.0618, 0.6432], ["B", 0.6919, 0.8139, 0.8009], ["O", 0.2046, 0.669, 0.6107], ["Mg", 0.6639, 0.6545, 0.5913], ["Mg", 0.7661, 0.2337, 0.5955], ["O", 0.6388, 0.5225, 0.7535], ["B", 0.2384, 0.4006, 0.7047], ["O", 0.7754, 0.6695, 0.8877], ["O", 0.9742, 0.1271, 0.612], ["B", 0.9198, 0.286, 0.9088], ["B", 0.7794, 0.5884, 0.868], ["O", 0.7744, 0.5868, 0.5735], ["O", 0.774, 0.8472, 0.7776], ["B", 0.6945, 0.6536, 0.6473], ["B", 0.1663, 0.1696, 0.5753], ["B", 0.7583, 0.3995, 0.6479], ["O", 0.6625, 0.4565, 0.865], ["O", 0.5896, 0.5148, 0.6447], ["O", 0.3546, 0.6874, 0.9659], ["B", 0.0532, 0.4339, 0.7221], ["B", 0.0693, 0.9388, 0.8104], ["O", 0.6198, 0.1715, 0.7665], ["O", 0.7203, 0.3506, 0.5738], ["O", 0.5993, 0.4554, 0.7977], ["O", 0.7898, 0.0676, 0.7676], ["B", 0.2195, 0.9006, 0.6868], ["B", 0.4581, 0.7957, 0.6632], ["B", 0.5041, 0.178, 0.7604], ["O", 0.3879, 0.8919, 0.9096], ["Mg", 0.7224, 0.1334, 0.74], ["O", 0.3962, 0.0648, 0.7469], ["O", 0.0639, 0.0322, 0.5717], ["B", 0.0404, 0.1508, 0.6363], ["O", 0.8905, 0.5013, 0.6454], ["B", 0.484, 0.8643, 0.7128], ["O", 0.4831, 0.2858, 0.7653], ["Mg", 0.0873, 0.7478, 0.7258], ["O", 0.457, 0.3716, 0.6791], ["O", 0.7528, 0.824, 0.5711], ["B", 0.3816, 0.2847, 0.6996], ["O", 0.6582, 0.7889, 0.8981], ["B", 0.612, 0.8192, 0.9199], ["O", 0.5345, 0.9931, 0.5761], ["O", 0.1272, 0.3389, 0.9648], ["O", 0.3138, 0.9911, 0.6692], ["O", 0.2775, 0.2964, 0.7097], ["O", 0.4147, 0.1869, 0.7077], ["O", 0.1945, 0.8661, 0.9636], ["B", 0.7254, 0.9806, 0.9545], ["B", 0.5418, 0.4365, 0.8758], ["O", 0.1214, 0.2712, 0.5762], ["O", 0.6759, 0.3902, 0.6684], ["O", 0.4389, 0.8252, 0.6871], ["B", 0.9778, 0.226, 0.5921], ["B", 0.9467, 0.7773, 0.8427], ["O", 0.2224, 0.8052, 0.5735], ["O", 0.5943, 0.9829, 0.7191], ["O", 0.841, 0.2405, 0.89], ["B", 0.4511, 0.6529, 0.9551], ["O", 0.0353, 0.0313, 0.8207], ["O", 0.1108, 0.9446, 0.7856], ["O", 0.6653, 0.905, 0.8119], ["O", 0.006, 0.8411, 0.746], ["Mg", 0.9855, 0.608, 0.7935], ["O", 0.993, 0.4588, 0.9639], ["O", 0.5646, 0.0103, 0.8745], ["Mg", 0.823, 0.6784, 0.7581], ["O", 0.8933, 0.5814, 0.713], ["O", 0.479, 0.015, 0.9652], ["B", 0.1949, 0.9923, 0.9628], ["B", 0.5774, 0.1608, 0.6291], ["B", 0.0821, 0.9514, 0.6286], ["O", 0.4939, 0.7139, 0.9313], ["B", 0.8214, 0.3115, 0.818], ["O", 0.0815, 0.0032, 0.9668], ["O", 0.1024, 0.7799, 0.6839], ["O", 0.4268, 0.3024, 0.8765], ["O", 0.3171, 0.6493, 0.5737], ["B", 0.3195, 0.0218, 0.6442], ["O", 0.9274, 0.5649, 0.7567], ["O", 0.3343, 0.534, 0.7172], ["O", 0.682, 0.9551, 0.9289], ["O", 0.6159, 0.0718, 0.6175], ["O", 0.905, 0.0782, 0.8522], ["Mg", 0.021, 0.5036, 0.6194], ["O", 0.2558, 0.9402, 0.7127], ["B", 0.6524, 0.6681, 0.8909], ["B", 0.5703, 0.4219, 0.6648], ["O", 0.4511, 0.1306, 0.636], ["O", 0.0566, 0.2566, 0.6515], ["O", 0.3036, 0.2142, 0.5729], ["Mg", 0.8986, 0.9441, 0.5944], ["O", 0.3864, 0.7637, 0.7298], ["O", 0.1489, 0.5816, 0.7246], ["O", 0.646, 0.6805, 0.8104], ["B", 0.9428, 0.9952, 0.8417], ["O", 0.9133, 0.3865, 0.7282], ["B", 0.2819, 0.619, 0.6291], ["O", 0.1661, 0.4906, 0.6389], ["Mg", 0.911, 0.6356, 0.677], ["O", 0.5794, 0.2649, 0.9659], ["B", 0.8491, 0.9879, 0.7689], ["O", 0.0946, 0.3472, 0.714], ["O", 0.8534, 0.1378, 0.5753], ["O", 0.4241, 0.9259, 0.7962], ["O", 0.2789, 0.1156, 0.9087], ["O", 0.5765, 0.8504, 0.6061], ["O", 0.7297, 0.1889, 0.8251], ["O", 0.3315, 0.1202, 0.9647], ["O", 0.9652, 0.3351, 0.6014], ["O", 0.9722, 0.857, 0.616], ["O", 0.4756, 0.5576, 0.575], ["O", 0.2419, 0.4366, 0.677], ["B", 0.9004, 0.5073, 0.7332], ["Mg", 0.752, 0.1031, 0.8587], ["B", 0.5659, 0.9638, 0.5992], ["B", 0.2427, 0.7137, 0.5863], ["O", 0.9147, 0.4307, 0.8118], ["B", 0.6118, 0.8104, 0.6292], ["Mg", 0.3517, 0.8417, 0.9451], ["O", 0.8935, 0.8576, 0.8508], ["O", 0.2137, 0.9625, 0.6273], ["O", 0.5925, 0.8428, 0.6531], ["B", 0.3867, 0.59, 0.5882], ["B", 0.4708, 0.1356, 0.9634], ["Mg", 0.6318, 0.0395, 0.7937], ["B", 0.3568, 0.07, 0.7228], ["B", 0.3066, 0.8203, 0.7926], ["O", 0.0538, 0.8252, 0.8252], ["O", 0.9846, 0.0319, 0.7616], ["B", 0.2955, 0.6266, 0.7234], ["O", 0.6787, 0.734, 0.6258], ["O", 0.0091, 0.3404, 0.9271], ["O", 0.7948, 0.1125, 0.9644], ["B", 0.4769, 0.9532, 0.892], ["O", 0.1885, 0.7122, 0.7897], ["O", 0.6922, 0.8606, 0.9677], ["O", 0.3484, 0.7255, 0.6471], ["B", 0.821, 0.4923, 0.5749], ["B", 0.1589, 0.3932, 0.657], ["O", 0.372, 0.5824, 0.6135], ["B", 0.6961, 0.5954, 0.8018], ["O", 0.7958, 0.7057, 0.6636], ["B", 0.3484, 0.2071, 0.8931], ["B", 0.0375, 0.9426, 0.7637], ["O", 0.9604, 0.5366, 0.5738], ["O", 0.8891, 0.6405, 0.8518]]}, "structure_after_r2scan": {"lattice_angstrom": [[9.567, 5.524, 0.0], [-9.567, 5.524, 0.0], [0.0, 0.0, 51.965]], "sites_fractional": [["Ga", 0.9957, 0.5045, 0.5391], ["Ga", 0.1703, 0.83, 0.5414], ["Ga", 0.0006, 0.9989, 0.5384], ["Ga", 0.1582, 0.3291, 0.5393], ["Ga", 0.3323, 0.6664, 0.5373], ["Ga", 0.33, 0.1697, 0.5401], ["Ga", 0.4934, 0.5038, 0.5405], ["Ga", 0.6785, 0.8354, 0.5414], ["Ga", 0.5008, 0.9962, 0.5414], ["Ga", 0.6668, 0.3317, 0.5386], ["Ga", 0.826, 0.666, 0.5397], ["Ga", 0.8352, 0.1644, 0.541], ["N", 0.1654, 0.6647, 0.5265], ["N", 0.3353, 0.0025, 0.5293], ["N", 0.1652, 0.1683, 0.5256], ["N", 0.3257, 0.495, 0.5275], ["N", 0.505, 0.8321, 0.5286], ["N", 0.5, 0.337, 0.5292], ["N", 0.6608, 0.6629, 0.5269], ["N", 0.8364, 0.0026, 0.5268], ["N", 0.6664, 0.1635, 0.5284], ["N", 0.8291, 0.5005, 0.5259], ["N", 0.0008, 0.8289, 0.5291], ["N", 0.9962, 0.3363, 0.5283], ["Ga", 0.1658, 0.6663, 0.4895], ["Ga", 0.3338, 0.0005, 0.4908], ["Ga", 0.1665, 0.167, 0.4891], ["Ga", 0.3322, 0.4985, 0.4897], ["Ga", 0.5022, 0.8341, 0.4904], ["Ga", 0.5001, 0.3343, 0.4905], ["Ga", 0.666, 0.6663, 0.4899], ["Ga", 0.8335, 0.0004, 0.4898], ["Ga", 0.6669, 0.1659, 0.4904], ["Ga", 0.8329, 0.5004, 0.4893], ["Ga", 0.0002, 0.8322, 0.4905], ["Ga", 0.9993, 0.3336, 0.4902], ["N", 0.0, 0.5, 0.4776], ["N", 0.1667, 0.8333, 0.4776], ["N", 0.0, 0.0, 0.4776], ["N", 0.1667, 0.3333, 0.4776], ["N", 0.3333, 0.6667, 0.4776], ["N", 0.3333, 0.1667, 0.4776], ["N", 0.5, 0.5, 0.4776], ["N", 0.6667, 0.8333, 0.4776], ["N", 0.5, 0.0, 0.4776], ["N", 0.6667, 0.3333, 0.4776], ["N", 0.8333, 0.6667, 0.4776], ["N", 0.8333, 0.1667, 0.4776], ["Ga", 0.0, 0.5, 0.44], ["Ga", 0.1667, 0.8333, 0.44], ["Ga", 0.0, 0.0, 0.44], ["Ga", 0.1667, 0.3333, 0.44], ["Ga", 0.3333, 0.6667, 0.44], ["Ga", 0.3333, 0.1667, 0.44], ["Ga", 0.5, 0.5, 0.44], ["Ga", 0.6667, 0.8333, 0.44], ["Ga", 0.5, 0.0, 0.44], ["Ga", 0.6667, 0.3333, 0.44], ["Ga", 0.8333, 0.6667, 0.44], ["Ga", 0.8333, 0.1667, 0.44], ["N", 0.1667, 0.6667, 0.4277], ["N", 0.3333, 1.0, 0.4277], ["N", 0.1667, 0.1667, 0.4277], ["N", 0.3333, 0.5, 0.4277], ["N", 0.5, 0.8333, 0.4277], ["N", 0.5, 0.3333, 0.4277], ["N", 0.6667, 0.6667, 0.4277], ["N", 0.8333, 1.0, 0.4277], ["N", 0.6667, 0.1667, 0.4277], ["N", 0.8333, 0.5, 0.4277], ["N", 0.0, 0.8333, 0.4277], ["N", 1.0, 0.3333, 0.4277], ["Ga", 0.1667, 0.6667, 0.39], ["Ga", 0.3333, 1.0, 0.39], ["Ga", 0.1667, 0.1667, 0.39], ["Ga", 0.3333, 0.5, 0.39], ["Ga", 0.5, 0.8333, 0.39], ["Ga", 0.5, 0.3333, 0.39], ["Ga", 0.6667, 0.6667, 0.39], ["Ga", 0.8333, 1.0, 0.39], ["Ga", 0.6667, 0.1667, 0.39], ["Ga", 0.8333, 0.5, 0.39], ["Ga", 0.0, 0.8333, 0.39], ["Ga", 1.0, 0.3333, 0.39], ["N", 0.0, 0.5, 0.3777], ["N", 0.1667, 0.8333, 0.3777], ["N", 0.0, 0.0, 0.3777], ["N", 0.1667, 0.3333, 0.3777], ["N", 0.3333, 0.6667, 0.3777], ["N", 0.3333, 0.1667, 0.3777], ["N", 0.5, 0.5, 0.3777], ["N", 0.6667, 0.8333, 0.3777], ["N", 0.5, 0.0, 0.3777], ["N", 0.6667, 0.3333, 0.3777], ["N", 0.8333, 0.6667, 0.3777], ["N", 0.8333, 0.1667, 0.3777], ["Ga", 0.0, 0.5, 0.34], ["Ga", 0.1667, 0.8333, 0.34], ["Ga", 0.0, 0.0, 0.34], ["Ga", 0.1667, 0.3333, 0.34], ["Ga", 0.3333, 0.6667, 0.34], ["Ga", 0.3333, 0.1667, 0.34], ["Ga", 0.5, 0.5, 0.34], ["Ga", 0.6667, 0.8333, 0.34], ["Ga", 0.5, 0.0, 0.34], ["Ga", 0.6667, 0.3333, 0.34], ["Ga", 0.8333, 0.6667, 0.34], ["Ga", 0.8333, 0.1667, 0.34], ["N", 0.1667, 0.6667, 0.3277], ["N", 0.3333, 1.0, 0.3277], ["N", 0.1667, 0.1667, 0.3277], ["N", 0.3333, 0.5, 0.3277], ["N", 0.5, 0.8333, 0.3277], ["N", 0.5, 0.3333, 0.3277], ["N", 0.6667, 0.6667, 0.3277], ["N", 0.8333, 1.0, 0.3277], ["N", 0.6667, 0.1667, 0.3277], ["N", 0.8333, 0.5, 0.3277], ["N", 0.0, 0.8333, 0.3277], ["N", 1.0, 0.3333, 0.3277], ["H", 0.3333, 1.0, 0.3081], ["H", 0.1667, 0.1667, 0.3081], ["H", 0.3333, 0.5, 0.3081], ["H", 0.5, 0.8333, 0.3081], ["H", 0.6667, 0.6667, 0.3081], ["H", 0.6667, 0.1667, 0.3081], ["H", 0.8333, 0.5, 0.3081], ["H", 0.0, 0.8333, 0.3081], ["H", 1.0, 0.3333, 0.3081], ["Ga", 0.0002, 0.4924, 0.9983], ["Ga", 0.1698, 0.8317, 0.9998], ["Ga", 0.0067, 0.0014, 0.9988], ["Ga", 0.1618, 0.3358, 0.9995], ["Ga", 0.3357, 0.6663, 0.9997], ["Ga", 0.3331, 0.1704, 0.0018], ["Ga", 0.4951, 0.5067, 0.9988], ["Ga", 0.6758, 0.8387, 0.0013], ["Ga", 0.501, 0.0005, 0.0005], ["Ga", 0.6576, 0.3253, 0.9984], ["Ga", 0.8321, 0.665, 0.0055], ["Ga", 0.8318, 0.1601, 0.9991], ["N", 0.1661, 0.6645, 0.0111], ["N", 0.3331, 0.0007, 0.0132], ["N", 0.1682, 0.1716, 0.0122], ["N", 0.3292, 0.5001, 0.0129], ["N", 0.5035, 0.8353, 0.0121], ["N", 0.4989, 0.3405, 0.0117], ["N", 0.6666, 0.6665, 0.0128], ["N", 0.8445, 0.0024, 0.0134], ["N", 0.667, 0.1662, 0.0123], ["N", 0.83, 0.4944, 0.0099], ["N", 0.0019, 0.8305, 0.0121], ["N", 0.9931, 0.3278, 0.0129], ["Ga", 0.1668, 0.6662, 0.0493], ["Ga", 0.3338, 0.0001, 0.0503], ["Ga", 0.1665, 0.168, 0.0498], ["Ga", 0.3322, 0.4995, 0.0499], ["Ga", 0.5002, 0.8339, 0.0498], ["Ga", 0.4999, 0.3349, 0.0496], ["Ga", 0.6649, 0.6665, 0.0506], ["Ga", 0.8358, 0.0016, 0.0501], ["Ga", 0.6673, 0.1664, 0.0496], ["Ga", 0.833, 0.497, 0.0497], ["Ga", 0.0018, 0.8351, 0.0503], ["Ga", 0.9989, 0.3317, 0.0498], ["N", 0.0, 0.5, 0.0623], ["N", 0.1667, 0.8333, 0.0623], ["N", 0.0, 0.0, 0.0623], ["N", 0.1667, 0.3333, 0.0623], ["N", 0.3333, 0.6667, 0.0623], ["N", 0.3333, 0.1667, 0.0623], ["N", 0.5, 0.5, 0.0623], ["N", 0.6667, 0.8333, 0.0623], ["N", 0.5, 0.0, 0.0623], ["N", 0.6667, 0.3333, 0.0623], ["N", 0.8333, 0.6667, 0.0623], ["N", 0.8333, 0.1667, 0.0623], ["Ga", 0.0, 0.5, 0.1], ["Ga", 0.1667, 0.8333, 0.1], ["Ga", 0.0, 0.0, 0.1], ["Ga", 0.1667, 0.3333, 0.1], ["Ga", 0.3333, 0.6667, 0.1], ["Ga", 0.3333, 0.1667, 0.1], ["Ga", 0.5, 0.5, 0.1], ["Ga", 0.6667, 0.8333, 0.1], ["Ga", 0.5, 0.0, 0.1], ["Ga", 0.6667, 0.3333, 0.1], ["Ga", 0.8333, 0.6667, 0.1], ["Ga", 0.8333, 0.1667, 0.1], ["N", 0.1667, 0.6667, 0.1123], ["N", 0.3333, 1.0, 0.1123], ["N", 0.1667, 0.1667, 0.1123], ["N", 0.3333, 0.5, 0.1123], ["N", 0.5, 0.8333, 0.1123], ["N", 0.5, 0.3333, 0.1123], ["N", 0.6667, 0.6667, 0.1123], ["N", 0.8333, 1.0, 0.1123], ["N", 0.6667, 0.1667, 0.1123], ["N", 0.8333, 0.5, 0.1123], ["N", 0.0, 0.8333, 0.1123], ["N", 1.0, 0.3333, 0.1123], ["Ga", 0.1667, 0.6667, 0.1499], ["Ga", 0.3333, 1.0, 0.1499], ["Ga", 0.1667, 0.1667, 0.1499], ["Ga", 0.3333, 0.5, 0.1499], ["Ga", 0.5, 0.8333, 0.1499], ["Ga", 0.5, 0.3333, 0.1499], ["Ga", 0.6667, 0.6667, 0.1499], ["Ga", 0.8333, 1.0, 0.1499], ["Ga", 0.6667, 0.1667, 0.1499], ["Ga", 0.8333, 0.5, 0.1499], ["Ga", 0.0, 0.8333, 0.1499], ["Ga", 1.0, 0.3333, 0.1499], ["N", 0.0, 0.5, 0.1623], ["N", 0.1667, 0.8333, 0.1623], ["N", 0.0, 0.0, 0.1623], ["N", 0.1667, 0.3333, 0.1623], ["N", 0.3333, 0.6667, 0.1623], ["N", 0.3333, 0.1667, 0.1623], ["N", 0.5, 0.5, 0.1623], ["N", 0.6667, 0.8333, 0.1623], ["N", 0.5, 0.0, 0.1623], ["N", 0.6667, 0.3333, 0.1623], ["N", 0.8333, 0.6667, 0.1623], ["N", 0.8333, 0.1667, 0.1623], ["Ga", 0.0, 0.5, 0.1999], ["Ga", 0.1667, 0.8333, 0.1999], ["Ga", 0.0, 0.0, 0.1999], ["Ga", 0.1667, 0.3333, 0.1999], ["Ga", 0.3333, 0.6667, 0.1999], ["Ga", 0.3333, 0.1667, 0.1999], ["Ga", 0.5, 0.5, 0.1999], ["Ga", 0.6667, 0.8333, 0.1999], ["Ga", 0.5, 0.0, 0.1999], ["Ga", 0.6667, 0.3333, 0.1999], ["Ga", 0.8333, 0.6667, 0.1999], ["Ga", 0.8333, 0.1667, 0.1999], ["N", 0.1667, 0.6667, 0.2122], ["N", 0.3333, 1.0, 0.2122], ["N", 0.1667, 0.1667, 0.2122], ["N", 0.3333, 0.5, 0.2122], ["N", 0.5, 0.8333, 0.2122], ["N", 0.5, 0.3333, 0.2122], ["N", 0.6667, 0.6667, 0.2122], ["N", 0.8333, 1.0, 0.2122], ["N", 0.6667, 0.1667, 0.2122], ["N", 0.8333, 0.5, 0.2122], ["N", 0.0, 0.8333, 0.2122], ["N", 1.0, 0.3333, 0.2122], ["H", 0.3333, 1.0, 0.2319], ["H", 0.1667, 0.1667, 0.2319], ["H", 0.3333, 0.5, 0.2319], ["H", 0.5, 0.8333, 0.2319], ["H", 0.6667, 0.6667, 0.2319], ["H", 0.6667, 0.1667, 0.2319], ["H", 0.8333, 0.5, 0.2319], ["H", 0.0, 0.8333, 0.2319], ["H", 1.0, 0.3333, 0.2319], ["B", 0.056, 0.3864, 0.9534], ["B", 0.5704, 0.4516, 0.7859], ["O", 0.7062, 0.3054, 0.6314], ["O", 0.8456, 0.6879, 0.7996], ["O", 0.4954, 0.5661, 0.9661], ["O", 0.6243, 0.5534, 0.8932], ["O", 0.1199, 0.085, 0.6392], ["B", 0.6942, 0.8512, 0.8043], ["O", 0.2082, 0.6746, 0.6114], ["Mg", 0.6645, 0.6598, 0.5925], ["Mg", 0.7714, 0.25, 0.5978], ["O", 0.6124, 0.5361, 0.7654], ["B", 0.2366, 0.4266, 0.708], ["O", 0.8704, 0.7005, 0.8921], ["O", 0.9762, 0.1328, 0.6122], ["B", 0.918, 0.3117, 0.9125], ["B", 0.8761, 0.638, 0.8695], ["O", 0.7756, 0.5924, 0.5741], ["O", 0.7542, 0.8674, 0.7795], ["B", 0.7198, 0.6876, 0.6478], ["B", 0.1646, 0.1747, 0.5757], ["B", 0.7618, 0.4163, 0.6499], ["O", 0.7619, 0.5087, 0.8634], ["O", 0.6054, 0.5535, 0.6462], ["O", 0.3658, 0.6922, 0.9643], ["B", 0.0428, 0.4452, 0.7259], ["B", 0.0728, 0.9765, 0.8077], ["O", 0.6167, 0.2127, 0.7667], ["O", 0.7197, 0.3558, 0.5741], ["O", 0.614, 0.5069, 0.8106], ["O", 0.7607, 0.0788, 0.7656], ["B", 0.2148, 0.9337, 0.6949], ["B", 0.4637, 0.8081, 0.6638], ["B", 0.5002, 0.2235, 0.7673], ["O", 0.389, 0.8772, 0.9077], ["Mg", 0.7142, 0.1729, 0.7394], ["O", 0.3862, 0.1363, 0.7522], ["O", 0.0605, 0.0381, 0.5723], ["B", 0.0596, 0.1635, 0.635], ["O", 0.8956, 0.5162, 0.6478], ["B", 0.4698, 0.8945, 0.7128], ["O", 0.4837, 0.3093, 0.7842], ["Mg", 0.0863, 0.7639, 0.7347], ["O", 0.4717, 0.4214, 0.6821], ["O", 0.7599, 0.8291, 0.5715], ["B", 0.3962, 0.3285, 0.7022], ["O", 0.7371, 0.7848, 0.9114], ["B", 0.6485, 0.814, 0.924], ["O", 0.5277, 0.9938, 0.5761], ["O", 0.1434, 0.3508, 0.9653], ["O", 0.3003, 0.0143, 0.6752], ["O", 0.289, 0.3333, 0.7128], ["O", 0.4303, 0.2307, 0.7097], ["O", 0.1989, 0.868, 0.9635], ["B", 0.7438, 0.9856, 0.9545], ["B", 0.6441, 0.4639, 0.8777], ["O", 0.1217, 0.2778, 0.5762], ["O", 0.6713, 0.4083, 0.6684], ["O", 0.4544, 0.8526, 0.6867], ["B", 0.9771, 0.2332, 0.5933], ["B", 0.0203, 0.838, 0.8445], ["O", 0.2194, 0.8062, 0.5738], ["O", 0.5682, 0.0172, 0.7206], ["O", 0.8226, 0.2831, 0.8974], ["B", 0.4605, 0.6526, 0.9539], ["O", 0.0075, 0.0418, 0.8183], ["O", 0.1047, 0.9846, 0.7823], ["O", 0.6523, 0.938, 0.8132], ["O", 0.9751, 0.8492, 0.7467], ["Mg", 0.9743, 0.6194, 0.7917], ["O", 0.003, 0.4643, 0.964], ["O", 0.5544, 0.9834, 0.8705], ["Mg", 0.7986, 0.6926, 0.7613], ["O", 0.8693, 0.5713, 0.7117], ["O", 0.4818, 0.019, 0.9644], ["B", 0.1977, 0.9935, 0.9628], ["B", 0.5863, 0.1723, 0.6326], ["B", 0.1145, 0.9651, 0.6278], ["O", 0.5141, 0.7133, 0.9306], ["B", 0.8107, 0.3263, 0.8161], ["O", 0.0841, 0.0038, 0.967], ["O", 0.1075, 0.8036, 0.6936], ["O", 0.5397, 0.3241, 0.8772], ["O", 0.3171, 0.6527, 0.574], ["B", 0.3311, 0.0333, 0.6504], ["O", 0.8985, 0.5767, 0.7563], ["O", 0.3285, 0.5669, 0.7186], ["O", 0.6949, 0.9542, 0.9297], ["O", 0.6144, 0.0872, 0.6167], ["O", 0.8822, 0.0694, 0.8534], ["Mg", 0.0274, 0.5105, 0.6233], ["O", 0.251, 0.9918, 0.7194], ["B", 0.7422, 0.6793, 0.8991], ["B", 0.5798, 0.4578, 0.6666], ["O", 0.4702, 0.1362, 0.6448], ["O", 0.076, 0.2646, 0.6513], ["O", 0.3015, 0.2174, 0.5729], ["Mg", 0.9036, 0.9389, 0.5977], ["O", 0.3573, 0.7936, 0.7279], ["O", 0.1317, 0.5931, 0.7283], ["O", 0.6829, 0.7424, 0.819], ["B", 0.9492, 0.0118, 0.8432], ["O", 0.9006, 0.3923, 0.7315], ["B", 0.2913, 0.6299, 0.63], ["O", 0.1798, 0.4975, 0.6389], ["Mg", 0.9283, 0.6653, 0.6798], ["O", 0.5814, 0.2688, 0.9659], ["B", 0.8229, 0.0023, 0.7678], ["O", 0.0929, 0.365, 0.7181], ["O", 0.8521, 0.1526, 0.5761], ["O", 0.4075, 0.9364, 0.7899], ["O", 0.396, 0.157, 0.9126], ["O", 0.5847, 0.8672, 0.6066], ["O", 0.7155, 0.2031, 0.8219], ["O", 0.333, 0.1223, 0.9648], ["O", 0.9709, 0.3451, 0.6033], ["O", 0.0061, 0.8685, 0.6152], ["O", 0.4793, 0.5655, 0.5751], ["O", 0.2304, 0.4516, 0.68], ["B", 0.8795, 0.5132, 0.7332], ["Mg", 0.7079, 0.0491, 0.8449], ["B", 0.5663, 0.9757, 0.5994], ["B", 0.2419, 0.7173, 0.587], ["O", 0.9075, 0.4449, 0.8103], ["B", 0.6244, 0.8281, 0.6292], ["Mg", 0.3584, 0.8459, 0.9433], ["O", 0.9625, 0.9062, 0.8562], ["O", 0.2419, 0.9689, 0.6306], ["O", 0.5954, 0.8436, 0.6534], ["B", 0.3916, 0.5997, 0.5885], ["B", 0.4737, 0.1401, 0.9621], ["Mg", 0.6125, 0.0606, 0.7903], ["B", 0.3585, 0.1231, 0.7271], ["B", 0.2873, 0.8462, 0.7834], ["O", 0.1024, 0.8894, 0.823], ["O", 0.9544, 0.0449, 0.759], ["B", 0.2791, 0.6511, 0.7245], ["O", 0.7093, 0.7692, 0.625], ["O", 0.0237, 0.3442, 0.9278], ["O", 0.8028, 0.1164, 0.965], ["B", 0.4726, 0.9321, 0.889], ["O", 0.1654, 0.7502, 0.7767], ["O", 0.7219, 0.8668, 0.9678], ["O", 0.352, 0.736, 0.6481], ["B", 0.8218, 0.4974, 0.5751], ["B", 0.1669, 0.4026, 0.6583], ["O", 0.3864, 0.6004, 0.6139], ["B", 0.7186, 0.6461, 0.81], ["O", 0.824, 0.7395, 0.6632], ["B", 0.4639, 0.2397, 0.8955], ["B", 0.0137, 0.9615, 0.7621], ["O", 0.9599, 0.5396, 0.5729], ["O", 0.9852, 0.7046, 0.853]]}, "definitions": "The barrier for holes is the channel's valence edge less the insulator's, and that for electrons is the insulator's conduction edge less the channel's. By our own rule, the glass's valence edge passes over one filled level for every 20 anions, which in oxides usually puts it 0.2 to 0.7 eV under the highest, and with nitrogen can put it further. Its conduction edge passes over up to as many empty levels that are spread over fewer than ten atoms.", "run_times": ["r²SCAN and HSE06 on the channel's crystal (4 atoms): 11 s on 16 vCPUs (Intel Xeon).", "melt, quench and vibrations of the glass with PET-MAD, 6 runs (132 atoms): 3,527 to 3,620 s each on 4 vCPUs (AMD EPYC).", "r²SCAN relaxation of the glass in the DFT code, 6 runs (132 atoms): 134 to 739 s each on 16 vCPUs (AMD EPYC, Intel Xeon).", "levels of the glass in the DFT code, once with HSE06 and twice with dielectric-dependent PBE0, 6 runs (132 atoms): 233 to 580 s each on 16 vCPUs (AMD EPYC, Intel Xeon).", "melt and quench of the insulator on the channel with PET-MAD, 10 runs (321 atoms): 1,649 to 3,174 s each on 16 vCPUs (AMD EPYC, Intel Xeon).", "r²SCAN relaxation of the stack in the DFT code, 10 runs (411 atoms): 580 to 1,774 s each on 16 vCPUs (Intel Xeon)."]}